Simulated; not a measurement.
{"formula": "IrPt2Au", "space_group": "R-3m", "property": "orbital make-up of the electronic states", "method": {"name": "r²SCAN, with Löwdin's projections of the states", "program": "our DFT code", "known_error": "In our tests on 61 crystals, our DFT code and VASP agreed within 0.05 eV on a centre and 1 point on a share nine times in ten, but another choice of orbitals often changes a share by 10 to 60% of itself, and typically moves a centre by 0.1 eV, or by 0.3 for an early metal's d and 0.7 for a metal's p."}, "notes": ["Our DFT code projects the states on free atoms' orbitals, made orthogonal by Löwdin's method, and our own script averages over energy, so counts and shares are approximate.", "A shell's centre is the mean energy of the middle 80% of its filled states, over all its element's atoms, and its marks are the means around their 10% and 90% points. Its count includes its share of the bonds, so a formally empty shell has one too.", "Energies are from the Fermi level, and states are counted down to −12 eV. A shell may have gaps between its marks, so its centre is a mean and needn't be a level. Weight in a distant band can pull a mark far out, and the centre too.", "Densities of states are of both spins, and are converged to about 5%, except beside narrow peaks and in dips. Those at the Fermi level are averaged over about 0.1 eV, so beside a steep edge they take in its tail.", "The rest of the states lies in shells that aren't named, such as most elements' outer s, or in no orbital, as between the atoms. Most metals' empty p shells aren't projected on, so their neighbours' counts and shares take in part of that weight.", "These states are calculated without spin–orbit coupling, which would split Au 5d, Ir 5d and Pt 5d."], "values": {"filled_shells": {"Ir 5d": {"electrons_per_atom": 7.8, "centre_eV": -3.51, "lower_mark_eV": -6.5, "upper_mark_eV": -0.6}, "Pt 5d": {"electrons_per_atom": 8.9, "centre_eV": -3.5, "lower_mark_eV": -6.3, "upper_mark_eV": -0.8}, "Au 5d": {"electrons_per_atom": 9.7, "centre_eV": -4.39, "lower_mark_eV": -6.6, "upper_mark_eV": -1.9}}, "states_at_the_fermi_level_per_eV_per_atom": 0.97, "mean_states_per_eV_per_atom_in_ranges_from_the_fermi_level": {"−1.5 to 0 eV": 1.02, "−0.3 to 0 eV": 1.07, "0 to 0.3 eV": 1.01, "0 to 1.5 eV": 0.6}, "shares_at_the_fermi_level_percent": {"Pt 5d": 54, "Ir 5d": 35, "Au 5d": 4, "the rest": 7}, "states_at_the_fermi_level_per_eV_per_atom_of_its_element": {"Ir 5d": 1.36, "Pt 5d": 1.05, "Au 5d": 0.16}}, "structure": {"cell": {"a": 2.793, "c": 27.58}, "sites": [["Ir", "3a", 0, 0, 0], ["Pt", "6c", 0, 0, 0.2539], ["Au", "3b", 0, 0, 0.5]], "relaxed_in": "r²SCAN", "starting_structure": "a calculated one from the Alexandria database"}, "ground_state": {"method": "r²SCAN", "program": "our DFT code", "energy_above_hull_meV_per_atom": 84, "magnetic_order": "none"}, "notes_on_the_results": {"notes": ["Within 1.5 eV of the Fermi level the density of states, per eV and atom and averaged over about 0.1 eV, is highest (1.24) at −0.55 eV. Within 1.5 eV of the Fermi level it is lowest (0.29) at the upper end of that range."]}, "run_times": {"this_property": ["Our DFT code, r²SCAN single point with density of states (4 atoms, 15×15×15 k-mesh, 27×27×27 k-mesh for the density of states): 25 s on 16 vCPUs (AMD EPYC)."]}}